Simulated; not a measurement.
{"formula": "Ca2Au2In3Ga", "space_group": "Cm", "property": "Mössbauer parameters", "of": {"nucleus": "197Au"}, "method": {"name": "r²SCAN", "program": "dft", "known_error": "Those of linear gold(I) were 11 to 38% too small, and those of square-planar gold(III) up to 1.9 mm/s off, most of all where the measured one is near zero."}, "notes": ["Spin–orbit coupling is left out, which can move the gradients at and beside Au and In. In our tests it moved some heavy elements' by next to nothing, and Bi's in Bi₂Se₃ by over half.", "The line was fitted to shifts from −1.47 to +2.45 mm/s, so one outside that range may be further off."], "values": {"sites": {"Au1": {"isomer_shift_mm_per_s": null, "quadrupole_splitting_mm_per_s": -0.97, "Vzz_1e21_V_per_m2": -8.62, "asymmetry": 0.61, "Vzz_axis": "along b"}, "Au2": {"isomer_shift_mm_per_s": null, "quadrupole_splitting_mm_per_s": -0.65, "Vzz_1e21_V_per_m2": -5.7, "asymmetry": 0.71, "Vzz_axis": "along b"}}}, "structure": {"cell": {"a": 10.72, "b": 4.567, "c": 7.394, "beta": 91.24}, "sites": [["Ca", "2a", 0, 0, 0], ["Ca", "2a", 0.1595, 0, 0.5246], ["Au", "2a", 0.2828, 0, 0.9828], ["Au", "2a", 0.8667, 0, 0.5164], ["In", "2a", 0.4389, 0, 0.3016], ["In", "2a", 0.4574, 0, 0.703], ["In", "2a", 0.7125, 0, 0.199], ["Ga", "2a", 0.7173, 0, 0.8078]], "relaxed_in": "r²SCAN", "starting_structure": "a calculated one from the Open Quantum Materials Database"}, "ground_state": {"method": "r²SCAN", "program": "dft", "energy_above_hull_meV_per_atom": 9, "magnetic_order": "none"}, "notes_on_the_results": {"notes": ["The parameters are for atoms at rest. Velocities are for the γ ray of 77.3 keV. The splitting has the sign of eQVzz, for the ground level's tabulated quadrupole moment Q of +547 mb (Stone, IAEA, INDC(NDS)-0833, 2021). A site's number counts its element's sites in the structure's order.", "At Au1 the isomer shift comes out as +3.56 mm/s.", "At Au2 the isomer shift comes out as +3.52 mm/s.", "By Löwdin's projections in the DFT code, Au1's d orbitals hold 9.58 electrons, and dxy + dx²−y² − (dxz + dyz)/2 − dz² is +0.01, with z along the axis of Vzz; Au2's d orbitals hold 9.59 electrons, and dxy + dx²−y² − (dxz + dyz)/2 − dz² is −0.01, with z along the axis of Vzz. These counts move charge from anions to cations, so they compare only between sites with like neighbours, and to about 0.03 electron. A positive imbalance makes Vzz more positive, but uneven p orbitals, which aren't counted, often outweigh it.", "The isomer shift is against a source in Pt, from the density at the nucleus by a straight line that is fitted to the measured shifts of 12 sites. It misses those by nearly a fifth of their range, so the shift isn't given as a value."]}, "run_times": {"this_property": ["r²SCAN single point with electric field gradients (8 atoms, 2,240 k-points): 2.0 min on 16 vCPUs (Intel Xeon).", "r²SCAN single point with electric field gradients on a coarser k-mesh as a check (8 atoms, 1,080 k-points): 2.8 min on 4 vCPUs (Intel Xeon).", "r²SCAN single point (8 atoms, 540 k-points): 21 s on 16 vCPUs (AMD EPYC).", "Together these used 49 vCPU-minutes."]}}